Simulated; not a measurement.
{"kind": "a ferroelectric domain wall's energy and its barrier to moving", "material": "MgS", "phase": "wurtzite (P6₃mc), whose non-polar parent has flat hexagonal layers. That phase is assumed, and needn't be the stable one, nor switch in practice", "condition": "a bulk crystal strained across its polar axis, by −3% in both directions, with c relaxed, as in a film", "wall": "180° wall on (11-20), the armchair inversion boundary", "method": "Plane-wave PAW DFT at 0 K, with no applied field and no zero-point energy, in our DFT code, whose builds are named with the runs below. The main method is r²SCAN+rVV10, on whose forces the structures were relaxed. The periodic cell has 60 sites and two walls, and is 29 Å long. Its first two vectors are the single domain's, and its third was free, under that domain's own stress, so that the energies are enthalpies. The two domains were joined at a plane and relaxed, from 3 starts. The learned potential PET-MAD then relaxed 15 shaken or shifted copies of one wall, and DFT tried 2 of the other forms that it found. The step is a climbing elastic band of 7 images, on which one wall moves by 1.95 Å to its next like place, everywhere at once. PET-MAD relaxed 4 starting paths, and DFT 1 of them, with steps that the potential proposed. All that was done again in r²SCAN and PBEsol, each from its own relaxed crystal. The values in LDA and HSE06 are single points on the main method's structures, stretched to each one's own lattice, which tend to agree better than separate relaxations would. Our DFT code's energies are on a 3×3×1 k-mesh through Γ, where the relaxations had it shifted, at a cutoff of 330 eV (300 in HSE06). Its search for lower electronic states was on for each of those points, which were closed shells, without spin. A real wall moves far more easily, by small nuclei and with the help of heat.", "numerical_checks": "In a few early wurtzites and PbTiO₃, VASP's wall energies and barriers on the same structures lay within 3% of these. In 19 walls a search three times as wide changed no energy by over 0.1%, and lowered no barrier by over 3.4 mJ/m² (7%). In short cells of 17 wurtzites and PbTiO₃ the RPA's wall energies lay 3 to 14% over r²SCAN's, and its barriers within 9%. In AgI, CuI and CuBr its energies were 25 to 290% higher, and its barriers up to 41%. In nine fluorites its energies lay within 3%, but for the Pbca wall's, which were about 10 mJ/m² (35 to 71%) lower, and its barriers were up to 54% higher. In longer cells GaN's values moved by under 1%, and the energy and barrier of PbTiO₃'s 90° wall by 1.5 and 11%.", "series": ["The 180° wall on (11-20), the armchair inversion boundary, in bulk MgS that is strained across its polar axis, changing the biaxial strain"], "lab_check": "No measured barrier or binding energy was found, nor any directly measured wall energy, so those are unchecked. The main method met five of six marks on walls' structure and gap, which were set beforehand. At GaN's (10-10) wall one domain's Ga layers lie 7.5 pm along c from the other's N layers, against a measured 8 ± 1 (7% less), and the wall expands by 4.7 pm, against 0 ± 4, which is the miss (1.7% of the planes' spacing; Labat et al., doi:10.1021/acsnano.5b03857). That plane is lower than (11-20), as is seen. The gap there is unchanged within 0.4%, where luminescence suggests a fall of 0.55% (arXiv:1607.04036). That met its mark only barely, so small changes of a gap shouldn't be trusted. In GaN with 31% Sc, the steps between facing columns are 2% larger for the metals, and 15% smaller for N, than those imaged in a film that its authors modelled at that share (arXiv:2312.08645).", "wall_energy_mJ_per_m2": {"r²SCAN+rVV10": 137.1, "r²SCAN": 124.9, "PBEsol": 121.2, "LDA": 134.5, "HSE06": 114.8}, "barrier_to_one_step_mJ_per_m2": {"r²SCAN+rVV10": 145.5, "r²SCAN": 143.7, "PBEsol": 134.3, "LDA": 142.8, "HSE06": 140.3}, "agreement": "The methods agree on the sign of the wall's energy, and span 16% of the largest value. The methods agree on the sign of the barrier, and span 8% of the largest value.", "frame": "The wall lies in the xy plane, with the domain A above it and B below, and a step moves it upwards, so that B grows. From the non-polar parent, A's cations are shifted against its anions towards +x, and B's towards −x, and at a 90° wall both towards +z as well. A row is a line of atoms along x.", "in_r²SCAN+rVV10": {"single_domain": {"lattice_Å": {"a": 3.898, "c": 6.619}, "tensile_stress_GPa": {"a": -3.2, "c": 0.0}, "change_of_polarisation_as_the_wall_passes_by_Berry_phases_µC_per_cm2": 123.0}, "expansion_across_the_wall_pm": 9, "offset_of_A's_cation_lattice_from_B's_along_x_and_y_pm": [113, 0], "rows_across_the_wall": {"columns": "element, height above the wall (Å), shift along x (Å) from the middle of its three anions in the basal plane and the two along c", "rows": ["Mg -6.8 -0.871", "Mg -6.8 -0.871", "Mg -4.9 -0.874", "Mg -4.9 -0.874", "Mg -2.9 -0.873", "Mg -2.9 -0.873", "Mg -1.0 -0.746", "Mg -1.0 -0.746", "Mg 1.0 0.745", "Mg 1.0 0.746", "Mg 2.9 0.873", "Mg 2.9 0.873", "Mg 4.9 0.874", "Mg 4.9 0.874", "Mg 6.8 0.871", "Mg 6.8 0.871"]}, "bonds_and_charges": {"about": "An ion's neighbours are the counter-ions within 1.27 times the mean of its three shortest bonds.", "in_a_domain": {"Mg": {"ions_by_number_of_neighbours": {"4": 2}, "shortest_mean_longest_bond_Å": [2.413, 2.419, 2.438], "least_and_most_Bader_charge": [1.68, 1.68]}, "S": {"least_and_most_Bader_charge": [-1.68, -1.68]}}, "within_2.9_Å_of_the_wall": {"Mg": {"ions_by_number_of_neighbours": {"4": 4}, "shortest_mean_longest_bond_Å": [2.385, 2.412, 2.453], "least_and_most_Bader_charge": [1.68, 1.68]}, "S": {"least_and_most_Bader_charge": [-1.68, -1.68]}}, "the_same_at_the_top_of_the_step": {"Mg": {"ions_by_number_of_neighbours": {"3": 1, "4": 5}, "shortest_mean_longest_bond_Å": [2.361, 2.405, 2.493], "least_and_most_Bader_charge": [1.68, 1.68]}, "S": {"least_and_most_Bader_charge": [-1.68, -1.67]}}}, "step": {"wall's_area_in_the_cell_Å2": 44.7, "images'_energies_meV": [0, 204, 406, 320, 210, 320, 406, 203, 0], "share_of_the_step's_dipole_by_formal_charges": [0.0, 0.12, 0.28, 0.4, 0.5, 0.6, 0.72, 0.88, 1.0], "furthest_move": "Mg, by 1.13 Å", "order": "The cell's 2 moving rows go one after another.", "field_that_would_tilt_every_image_below_the_start_to_first_order_MV_per_cm": 25.0}}, "in_r²SCAN": {"lattice_Å": {"a": 3.907, "c": 6.633}, "tensile_stress_GPa": {"a": -3.2, "c": 0.0}, "change_of_polarisation_as_the_wall_passes_by_Berry_phases_µC_per_cm2": 122.1}, "in_PBEsol": {"lattice_Å": {"a": 3.905, "c": 6.619}, "tensile_stress_GPa": {"a": -2.9, "c": 0.0}, "change_of_polarisation_as_the_wall_passes_by_Berry_phases_µC_per_cm2": 122.0}, "band_edges": {"about": "On the k-mesh, with the potentials lined up in the middles of the domains.", "r²SCAN+rVV10": {"gap_of_a_single_domain_eV": 4.215, "gap_of_the_cell_with_walls_eV": 4.273, "shifts_of_its_valence_and_conduction_edges_eV": [-0.02, 0.04]}, "HSE06": {"gap_of_a_single_domain_eV": 4.634, "gap_of_the_cell_with_walls_eV": 4.7, "shifts_of_its_valence_and_conduction_edges_eV": [-0.02, 0.04]}}, "structure_in_r²SCAN+rVV10": {"about": "The atoms within 5.5 Å of the plane where the domains were joined, in Å.", "cell": [[6.619, 0.0, 0.0], [0.0, 6.751, 0.0], [-0.001, 3.374, 29.423]], "atoms": ["Mg -0.578 2.145 -4.917", "Mg 2.732 4.384 -4.917", "S 0.294 4.395 -4.913", "S 3.603 2.134 -4.913", "Mg -0.576 5.529 -2.964", "Mg 2.734 0.999 -2.964", "S 0.304 1.018 -2.972", "S 3.614 5.511 -2.972", "Mg -0.577 2.168 -1.055", "Mg 2.733 4.360 -1.055", "S 0.281 4.393 -1.033", "S 3.591 2.135 -1.033", "Mg 0.556 5.543 1.065", "Mg 3.865 0.985 1.065", "S -0.302 1.017 1.043", "S 3.008 5.510 1.043", "Mg 0.555 2.153 2.974", "Mg 3.865 4.374 2.974", "S -0.325 4.392 2.982", "S 2.985 2.135 2.982", "Mg 0.557 5.519 4.927", "Mg 3.867 1.008 4.927", "S -0.314 1.018 4.922", "S 2.995 5.509 4.922"]}, "run_times": ["r²SCAN+rVV10 relaxation of the unit cell in our DFT code, with starts or steps proposed by the learned potential PET-MAD, and its Berry phases, 2 runs (4 atoms): 19 to 68 s each on 8 vCPUs (AMD EPYC, Intel Xeon).", "r²SCAN+rVV10 relaxations and elastic bands of a clean wall in our DFT code, with starts or steps proposed by the learned potential PET-MAD (60 atoms): 436 s on 16 vCPUs (Intel Xeon).", "r²SCAN+rVV10 single points in our DFT code, with a search for lower electronic states (60 atoms): 44 s on 16 vCPUs (Intel Xeon).", "LDA relaxation of the unit cell in our DFT code, with starts or steps proposed by the learned potential PET-MAD, and its Berry phases, 2 runs (4 atoms): 21 to 78 s each on 8 vCPUs (AMD EPYC, Intel Xeon).", "LDA single points in our DFT code, with a search for lower electronic states (60 atoms): 48 s on 16 vCPUs (AMD EPYC).", "HSE06 relaxation of the unit cell in our DFT code, with starts or steps proposed by the learned potential PET-MAD, 2 runs (4 atoms): 16 to 26 s each on 8 vCPUs (AMD EPYC).", "HSE06 single points in our DFT code, with a search for lower electronic states (60 atoms): 19 s on one H100.", "r²SCAN relaxation of the unit cell in our DFT code, with starts or steps proposed by the learned potential PET-MAD, and its Berry phases, 2 runs (4 atoms): 30 to 74 s each on 8 vCPUs (AMD EPYC, Intel Xeon).", "r²SCAN relaxations and elastic bands of a clean wall in our DFT code, with starts or steps proposed by the learned potential PET-MAD (60 atoms): 328 s on 16 vCPUs (AMD EPYC).", "r²SCAN single points in our DFT code, with a search for lower electronic states (60 atoms): 26 s on 16 vCPUs (AMD EPYC).", "PBEsol relaxation of the unit cell in our DFT code, with starts or steps proposed by the learned potential PET-MAD, and its Berry phases, 2 runs (4 atoms): 31 to 214 s each on 8 vCPUs (AMD EPYC, Intel Xeon).", "PBEsol relaxations and elastic bands of a clean wall in our DFT code, with starts or steps proposed by the learned potential PET-MAD (60 atoms): 346 s on 16 vCPUs (Intel Xeon).", "PBEsol single points in our DFT code, with a search for lower electronic states (60 atoms): 27 s on 16 vCPUs (AMD EPYC)."]}